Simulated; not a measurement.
{"formula": "AsSe2", "space_group": "C2/m", "property": "point defect", "of": {"defect": "Se vacancy", "site": ["Se", "4i", 0.4726, 0, 0.1706]}, "method": {"name": "DD-RSH-CAM supercell at one k-point, with the atoms held where r²SCAN+rVV10 left them after a search in PBEsol, and corrected for its size", "program": "VASP 6.6.1, with our DFT code for the band gap and the permittivities, and pydefect 0.10.1 for the correction", "known_error": "Seven anion vacancies' levels were 0.2 eV from measured ones on average."}, "caution": "Some of these results are doubtful; see the notes after them.", "structure": {"cell": {"a": 14.973, "b": 3.851, "c": 5.711, "beta": 111.29}, "sites": [["As", "4i", 0.1567, 0, 0.0564], ["Se", "4i", 0.2096, 0, 0.7109], ["Se", "4i", 0.4726, 0, 0.1706]], "relaxed_in": "r²SCAN+rVV10", "starting_structure": "a calculated one from the Alexandria database"}, "values": {"host_band_gap_eV": 1.07, "stable_charges": null, "transition_levels": [{"charges": "0/-2", "above_valence_band_eV": null, "below_conduction_band_eV": null}]}, "ground_state": {"method": "r²SCAN+rVV10", "program": "our DFT code", "energy_above_hull_meV_per_atom": 41, "magnetic_order": "none"}, "notes_on_the_results": {"notes": ["By its imaginary polar vibration the perfect crystal would distort at 0 K, and these numbers are for the undistorted form.", "Charges from +2 to −2 were calculated, in a supercell of 48 atoms whose images lie 9.6 Å apart. There, at one mean-value k-point, away from Γ, VASP relaxed 16 defect structures with PBEsol, and then, with r²SCAN+rVV10, the best at each charge that the defect held. A relaxation stops, often at its first step in the second functional, once it is predicted to gain under 4 meV more in the first or 8 meV in the second, and that gain is counted. One that runs out of steps may have up to 50 meV left. The size correction (after Kumagai and Oba) uses a static permittivity taken as 8 to over 200 by axis. In our DFT code's perturbation theory with r²SCAN a polar vibration is imaginary, at 80i cm⁻¹, so the crystal has no static permittivity of its own, and that vibration is taken as real and very soft. Of two sites it is on the one that is lowest at a charge of 0, by 0.69 eV in PBEsol. Its other charges were started only there, and on another site its levels may differ.", "VASP then ran DD-RSH-CAM on two of the defect's structures and on the perfect cell, with the atoms held. Those are the states that were stable in r²SCAN or might become so, and the hybrid hasn't tested any other charge. The valence-band top is the perfect cell's highest level, moved by r²SCAN's step from its k-point to the true top, and the gap of 1.1 eV is DD-RSH-CAM's by our DFT code. DD-RSH-CAM's share of exact exchange falls from 100% at short range to 8% at long range, which is the inverse of the crystal's electronic permittivity, and is half way between at 0.4 Å.", "As the Fermi level rises through the gap, the defect's charge seems to go from 0 to −2. (0/−2) isn't settled: at a charge of −1, its hole might trap itself in so polar a crystal, and no distortion that would trap it was calculated. Whatever that state's energy, the charges 0 and −2 cross 0.35 eV above the valence-band top and 0.72 eV below the conduction-band bottom. The charge of 0 may not be stable at all, since the state at a charge of −1 may lie lower. No positive state was found to be stable in the gap.", "Counting from the valence-band top, the study from r²SCAN+rVV10's energies, in HSE06's gap of 1.1 eV, has (0/−2) unsettled at 0.39 eV.", "At a charge of 0, its nearest Se (at first 2.37 Å away) moves about 0.15 Å inwards, and its 2 nearest As (at first 2.70 Å away) move about 0.1 Å outwards. At a charge of −2, one As atom nearby moves 2.2 Å, into the empty site, and then has 2 Se at 2.41 to 2.45 Å and 1 As at 2.49 Å, and 5 atoms have between them formed 2 As–Se bonds of 2.41 to 2.62 Å and 1 As–As bond of 2.49 Å.", "At a charge of 0 and −2 at least one starting structure didn't settle, or rearranged the whole cell, and is left out.", "At a charge of −2 it has in effect become As on Se's site beside a vacancy of As. No barrier to that change was calculated, so a plain vacancy may persist, with other levels. Only the nearest neighbours are listed, so longer bonds may be left out.", "The remaining notes are on the crystal's structure and ground state.", "Another structure of this formula, one from Alexandria in space group C2, lies 26 meV per atom below the crystal.", "At its size, the gap in r²SCAN+rVV10 is typically 20 to 40% too narrow, by our tests, and can be under half the real one."]}, "run_times": {"this_property": ["Our DFT code, r²SCAN DFPT permittivity and Born charges with their ground state (6 atoms, 196 k-points, 1,176-point k-mesh for the density and further k-points of its own for the field's response): 83 s on 16 vCPUs (AMD EPYC).", "Our DFT code, RPA@r²SCAN dielectric matrix at one q-point with its ground state (6 atoms, 6 k-points, 640 empty bands, 150 eV screening cutoff): 11 s on 16 vCPUs (AMD EPYC).", "Our DFT code, DD-RSH-CAM single point (6 atoms, 135 k-points): 86 s on 16 vCPUs (AMD EPYC).", "Our DFT code, DD-RSH-CAM's screened stand-in single point with band energies (6 atoms, 135 k-points, bands at 9 k-points): 3.1 min on 16 vCPUs (AMD EPYC).", "Our DFT code, r²SCAN single point, 2 runs (6 atoms): 6 s (64 k-points) and 12 s (240 k-points) on 4 vCPUs (AMD EPYC).", "Our DFT code, r²SCAN single point with band energies (6 atoms, 196 k-points, bands at 216 k-points): 9 s on 16 vCPUs (AMD EPYC).", "Our DFT code, r²SCAN single point with band energies, 2 runs (6 atoms, 196 k-points): 9 s (bands at 17 k-points) and 11 s (bands at 65 k-points) on 4 vCPUs (AMD EPYC).", "Our DFT code, HSE06 single point with band energies (6 atoms, 135 k-points, bands at 9 k-points): 2.1 min on 16 vCPUs (AMD EPYC).", "Our DFT code, r²SCAN single point with band energies (6 atoms, 135 k-points, bands at 4 k-points): 8 s on 4 vCPUs (AMD EPYC).", "Our DFT code, r²SCAN DFPT Γ-point phonons, permittivity and Born charges with their ground state (6 atoms, 196 k-points, 1,176-point k-mesh for the density and further k-points of its own for the field's response): 69 s on 16 vCPUs (AMD EPYC).", "pydefect, finite-size charge corrections, 14 runs: 2 to 5 s each on 4 vCPUs (AMD EPYC), summing to 49 s.", "Its runs, timed or not, include those on the perfect crystal, and the semilocal search for the defect's structures."]}}